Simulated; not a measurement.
{"formula": "RbClO3", "space_group": "R3m", "property": "relaxed structure and ground state", "method": {"name": "LDA", "program": "dft", "in_general": "The crystal is relaxed with density functional theory in a plane-wave PAW code, using LDA, the local density approximation, with spin. DFT starts from a learned potential's guess (PET-MAD or PET-OMat) where that lies near the starting structure, and from the starting structure too where the guess goes far. A few collinear magnetic orders are tried wherever a moment survives, and the relaxation keeps the starting symmetry unless such an order lowers it. All this is at 0 K, for perfectly ordered crystals, without zero-point energy, spin–orbit coupling, a Hubbard U or long-range dispersion forces.", "caveats": ["Its PAW files were made for PBE, and in tests two programs' LDA formation energies typically differed by 0.01 eV per atom, and by 0.02 in oxides."]}, "values": {"volume_Å3_per_atom": 15.5, "density_g_per_cm3": 3.62, "formation_energy_eV_per_atom": -1.075, "band_gap_eV": 4.85, "least_direct_gap_eV": 4.85, "magnetic_order": "none"}, "structure": {"cell": {"a": 5.877, "c": 7.77}, "sites": [["Rb", "3a", 0, 0, 0], ["Cl", "3a", 0, 0, 0.4676], ["O", "9b", 0.1354, 0.8646, 0.3933]], "relaxed_in": "LDA", "starting_structure": "a measured one from the Crystallography Open Database", "before_relaxation": {"space_group": "R3m", "cell": {"a": 6.092, "c": 8.173}, "sites": [["Rb", "3a", 0, 0, 0], ["Cl", "3a", 0, 0, 0.4668], ["O", "9b", 0.1296, 0.8704, 0.3981]]}}, "measured": ["Measured at an unlisted temperature: a = 6.092 Å and c = 8.173 Å (Brunton, Materials Research Bulletin 8, 791, 1973; COD 1524107). The relaxed volume is 11.5% smaller. In the measured cell, the relaxed fractional coordinates put every atom within 0.07 Å of its measured place."], "notes_on_the_results": {"notes": ["Relaxed RbClO₃: space group R3m, 5 atoms in the primitive cell, 15.50 Å³ per atom, 3.62 g/cm³", "Neighbours: Rb has 12 O (3 at 2.93, 6 at 2.99 and 3 at 3.35 Å) [distorted RbO₁₂ cuboctahedron]. Cl has 3 O at 1.49 Å. O has 1 Cl at 1.49 Å and 4 Rb (1 at 2.93, 2 at 2.99 and 1 at 3.35 Å). The shortest Rb–Cl distance is 3.55 Å.", "Formation energy: −1.075 eV per atom, from bcc Rb (space group Im-3m), Cl₂ molecules and O₂ molecules.", "Magnetism: no moments survive from a start with parallel spins.", "Band gap (LDA): 4.85 eV, direct, at the zone-boundary point k = (0, 0, 1.5). Here k is in the reciprocal axes of the conventional cell."]}, "run_times": {"this_calculation": ["LDA single point, 2 runs (5 atoms): 5 s (108 k-points, spin-polarised) and 5 s (500 k-points) on 4 vCPUs (Intel Xeon).", "LDA relaxation (5 atoms, 108 k-points, 8 steps): 6 s on 4 vCPUs (Intel Xeon).", "LDA single point with band energies, 2 runs (5 atoms, 112 k-points): 4 s (bands at 3 k-points) and 8 s (bands at 101 k-points) on 4 vCPUs (Intel Xeon).", "Together these used 1.9 vCPU-minutes."]}}